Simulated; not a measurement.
{"material": "GaN with Sb on 33.3% of the cation sites, stress-free", "series": ["GaN with 16 X on cation sites, in a cell of 48 formula units, stress-free: the element X changes", "GaN with n Sb on cation sites, in a cell of 48 formula units, stress-free: the number n changes"], "method": "Plane-wave PAW DFT in our DFT code, with static nuclei, in a neutral periodic cell of 48 formula units, Ga32Sb16N48. Structures were searched with the learned potential PET-MAD, which also proposed the steps, and relaxed on r²SCAN+rVV10's forces at the k-point (¼, ¼, ¼). Values in r²SCAN, PBEsol and LDA are each relaxed again in that functional, on its own lattice, and HSE06's are single points on the r²SCAN+rVV10 structures. Energies, gaps and charges are taken on four k-points that include Γ, after a search for lower electronic states, which also tries spin in the main method, and in the others if the gap is narrow. A gap is between the last filled and the first empty level there, a defect's included. The smooth cutoff is centred at 570 eV, or 510 eV in HSE06. The cell's size and c/a are free, and it keeps its hexagonal shape. The cations are in one fixed quasi-random arrangement. Coordinations are Hoppe's effective ones, with their weighted bond lengths. The dopants' and vacancies' sites aren't searched again in the reversed state, so it can differ in energy.", "known_errors": ["The checks against measurements give mean differences, for r²SCAN+rVV10 unless another method is named. Our marks were set beforehand. A value's is in brackets, and changes between compositions or stresses have to be within 50% of their size, with 80% going the right way.", "The polarisation, against the remanent one of AlScN, AlBN, AlYN, AlGdN, GaScN and ZnMgO films: 7% off on 15 values (mark 10%); the changes are 37% off; 6 of 6 go the right way. This met our marks.", "The steepest slope of a uniform reversal's energy against its polarisation, in stress-free cells, against alloy films' coercive fields: 4.0 times as large on 9 values (mark 50%). This missed our marks. In clamped AlScN it's 6 times. Films switch by nuclei and moving walls.", "That slope's relative changes, against those of coercive fields: the changes are 39% off; 12 of 14 go the right way. This met our marks.", "Barriers have no measured values. Other dopants weren't checked, nor the effects of vacancies.", "VASP's r²SCAN+rVV10 differs by 1% on 6 barriers (of 228 meV per formula unit on average).", "In undoped crystals, on 24 barriers (of 409 meV per formula unit on average), the differences from the RPA are 3% for r²SCAN+rVV10, 4% for r²SCAN, 8% for PBEsol, 4% for LDA and 2% for HSE06.", "The free path is searched twice, the second time harder, and the lower sound one is kept. ", "Our DFT code warns that the Berry phases' mesh is coarse, but 2×2×4 k-points changed 7 polarisations by 0.2% at most.", "Another quasi-random arrangement of the dopants changed 12 uniform barriers by 4% on average, and 19 meV per formula unit at most."], "starting_state": {"r²SCAN+rVV10": {"a_A": 3.292, "c_A": 5.587, "c_over_a": 1.697, "mean_u": 0.369, "least_and_most_buckling_of_a_column_A": [0.03, 1.22], "volume_per_cation_site_A3": 26.22, "by_element": {"Ga": {"coordination": 3.9, "bond_A": 1.972, "bader_charge_e": 1.64}, "Sb": {"coordination": 3.2, "bond_A": 2.126, "bader_charge_e": 1.51}, "N": {"coordination": 3.6, "bond_A": 1.999, "bader_charge_e": -1.6}}}, "gap_eV": {"r²SCAN+rVV10": 0.83, "HSE06": 1.16}}, "uniform_reversal": {"by the layered hexagonal structure": {"motion": "Each buckled layer flattens, and buckles the other way.", "no_band_to_a_reversed_state": "In r²SCAN+rVV10 the reversed state had 2 of its 24 columns turn back. It ended with a mean buckling of 0.57 Å the reversed way, 3 columns flat, and its atoms 0.51 Å rms sideways from their sites."}}, "run_times": ["relaxations in our DFT code, with steps from PET-MAD, with no result as it ran out of memory: 257 s on 8 vCPUs (Intel Xeon).", "one route's r²SCAN+rVV10 relaxations and elastic bands in our DFT code, with starts and steps from PET-MAD (96 atoms): 1,080 s on 16 vCPUs (AMD EPYC).", "r²SCAN+rVV10 single points in our DFT code, with a search for lower electronic states and Bader charges (96 atoms): 1,093 s on 8 vCPUs (Intel Xeon).", "the phases, bands and saddle relaxed again in r²SCAN, in our DFT code, with steps from PET-MAD (96 atoms): 248 s on 8 vCPUs (AMD EPYC).", "r²SCAN single points in our DFT code, with a search for lower electronic states (96 atoms): 44 s on 8 vCPUs (Intel Xeon).", "the phases, bands and saddle relaxed again in PBEsol, in our DFT code, with steps from PET-MAD (96 atoms): 56 s on 8 vCPUs (AMD EPYC).", "PBEsol single points in our DFT code, with a search for lower electronic states (96 atoms): 193 s on 8 vCPUs (Intel Xeon).", "the phases, bands and saddle relaxed again in LDA, in our DFT code, with steps from PET-MAD (96 atoms): 62 s on 8 vCPUs (AMD EPYC).", "LDA single points in our DFT code, with a search for lower electronic states (96 atoms): 31 s on 8 vCPUs (Intel Xeon).", "HSE06 single points in our DFT code, with a search for lower electronic states (96 atoms): 1,455 s on 16 vCPUs (Intel Xeon)."]}